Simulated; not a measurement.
{"formula": "BaYAlSe4", "space_group": "P2_1/m", "property": "band gap under pressure", "method": {"name": "r²SCAN+rVV10, from cells of slightly less and more volume with the shape and atoms relaxed, at 0 K", "program": "dft", "known_error": "In our tests of r²SCAN on nine mostly stiff crystals without moments, the gap's dE/d ln V was on average 1.0 eV from the measured one and its dE/dP 7 meV per GPa, though a soft crystal's error per GPa can be many times that."}, "notes": ["The remaining notes are on the crystal's structure and ground state.", "The gap in r²SCAN+rVV10 is typically 20 to 30% too narrow, by our tests."], "caution": "Some of these results are doubtful; see the notes after them.", "values": {"gap_slope_with_pressure_meV_per_GPa": -58.9, "gap_slope_with_log_volume_eV": 2.29, "least_direct_gap_slope_with_log_volume_eV": 0.67, "hydrostatic_bulk_modulus_GPa": 39.0}, "structure": {"cell": {"a": 6.741, "b": 6.951, "c": 8.671, "beta": 107.77}, "sites": [["Ba", "2e", 0.2454, 0.25, 0.0595], ["Y", "2e", 0.2265, 0.25, 0.5544], ["Al", "2e", 0.7703, 0.25, 0.6762], ["Se", "2e", 0.5531, 0.25, 0.4098], ["Se", "2e", 0.5766, 0.25, 0.86], ["Se", "4f", 0.012, 0.508, 0.7207]], "relaxed_in": "r²SCAN+rVV10", "starting_structure": "a calculated one from the Alexandria database"}, "ground_state": {"method": "r²SCAN+rVV10", "program": "dft", "energy_above_hull_meV_per_atom": 64, "band_gap_eV": 1.75, "magnetic_order": "none"}, "notes_on_the_results": {"notes": ["With 2% less and more volume (steps of 0.02 in ln V), and the shape and atoms relaxed, the pressure changes by +0.82 and −0.74 GPa, which is a bulk modulus of 39.0 GPa. Each 1% of volume changes a by 0.33%, b by 0.43% and c by 0.21%, and the angles too.", "The r²SCAN+rVV10 gap changes by −49 meV when squeezed and by +43 meV when stretched, so dE/d ln V is 2.29 eV and dE/dP is −58.9 meV per GPa.", "The least direct gap changes by −16 meV when squeezed and by +10 meV when stretched, so its dE/d ln V is 0.67 eV and its dE/dP is −17.2 meV per GPa. The two sides differ, so that slope is rough.", "Its elastic constants didn't settle whether the structure is mechanically stable, and these results are for it with its symmetry kept.", "A slope of under 1 eV in the volume is within the method's error, so even its sign is unsure."]}, "run_times": {"this_property": ["r²SCAN+rVV10 relaxation in a fixed cell, 7 runs (14 atoms, 96 k-points): from 16 s (3 steps) to 34 s (5 steps) on 16 vCPUs (AMD EPYC), summing to 2.8 min.", "r²SCAN+rVV10 single point with band energies, 3 runs (14 atoms, 24 k-points): from 9 s (bands at 38 k-points) to 12 s (bands at 49 k-points) on 16 vCPUs (AMD EPYC), summing to 31 s.", "Together these used 54 vCPU-minutes."]}}